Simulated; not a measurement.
{"formula": "Ba2Mg2Bi3", "space_group": "C2/m", "property": "Bader charges", "method": {"name": "r²SCAN+rVV10, with Bader's analysis of the density", "program": "our DFT code", "known_error": "In our tests on over 100 crystals, our DFT code's and VASP's mean charges of an element differed by 0.01 e in the median, and by about 0.3 e at most, in perchlorates, where our DFT code's match a calculation with all the electrons."}, "notes": ["Sites are numbered by element in the order of the structure's list, and are given only where an element's atoms differ by 0.05 e or more.", "A Bader charge is not an oxidation state: in a salt it's usually smaller, and in an alloy it also counts how the atoms share the space.", "Our own script averages the atoms' charges, and gives any maximum of the density on a bond between two like atoms of a non-metal or metalloid to those atoms.", "The values leave out spin–orbit coupling.", "The remaining notes are on the crystal's structure and ground state.", "The ground state's two gaps alone don't show whether spin–orbit coupling has inverted the bands.", "Without spin–orbit coupling, the gap in r²SCAN+rVV10 of a compound of Pb, Bi or Po can be far wider than the real one, as it is in PbTe and Bi₂Te₃.", "With spin–orbit coupling a gap in r²SCAN+rVV10 is usually too narrow, unless the bands are inverted, so it needn't be nearer the real one than the gap without."], "structure": {"cell": {"a": 18.401, "b": 4.911, "c": 13.713, "beta": 126.1}, "sites": [["Ba", "4i", 0.1052, 0, 0.4526], ["Ba", "4i", 0.2344, 0, 0.8361], ["Mg", "4i", 0.0852, 0, 0.1536], ["Mg", "4i", 0.4641, 0, 0.1851], ["Bi", "4i", 0.1131, 0, 0.9614], ["Bi", "4i", 0.3437, 0, 0.6944], ["Bi", "4i", 0.4202, 0, 0.3686]], "relaxed_in": "r²SCAN+rVV10", "starting_structure": "a calculated one from the Alexandria database"}, "values": {"mean_charges_e": {"Ba": 1.28, "Mg": 1.48, "Bi": -1.84}, "charges_of_unlike_sites_e": {"Bi1": -2.15, "Bi2": -2.06, "Bi3": -1.33}, "mean_basin_volumes_Å3": {"Ba": 30.3, "Mg": 8.9, "Bi": 57.3}}, "ground_state": {"method": "r²SCAN+rVV10", "program": "our DFT code", "energy_above_hull_meV_per_atom": 3, "magnetic_order": "none"}, "run_times": {"this_property": ["Our DFT code, r²SCAN+rVV10 single point with Bader charges (14 atoms, 80 k-points): 18 s on 16 vCPUs (AMD EPYC)."]}}